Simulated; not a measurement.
{"formula": "CsPu3F10", "space_group": "Cm", "property": "magnetic ground state among collinear orders", "method": {"name": "r²SCAN", "program": "dft", "known_error": "On compounds of Ce, Yb and the actinides in our tests, it told rightly whether a magnet has a net moment or is an antiferromagnet in 29 of 41, and gave moments to 30 of 43 that have no magnetic order."}, "notes": ["The moments are spins alone, and a site's is that within a sphere whose radius is about 0.4 of its atom's shortest bond.", "A label such as Pu3 counts that element's sites, in the structure's order.", "The values with spin–orbit coupling rest on a further run, with no atom moved and the spins started along c. All the others leave it out. A small change in an actinide's spin doesn't show that the coupling matters little.", "The crystal's structure is within 0.1 Å of space group C2/m.", "A partly filled 5f shell has several states in r²SCAN, and a calculation can end in one that is up to 0.1 eV per atom above the lowest, with another gap and another ranking of the magnetic orders. An order of the 5f electrons can distort a crystal far more here than it really does: in our tests it strained a cubic one by 3.5%.", "The moments on plutonium are the spins alone, without the orbital moment, which opposes the spin and is usually as large or larger. The real moments on plutonium, and their order, may be quite different, or they may vanish. With five 5f electrons plutonium's real moment is about 1 μB at most, and with six it is zero, so a larger spin here doesn't mean a larger real moment.", "r²SCAN puts the filled 5f levels of plutonium too high and the empty ones too low, so the real gap may be much wider than r²SCAN's, as it was by 1.5 to 2 eV in our tests of three dioxides.", "With spin–orbit coupling a gap in r²SCAN is usually too narrow, so it needn't be nearer the real one than the gap without."], "caution": "Some of these results are doubtful; see the notes after them.", "values": {"magnetic_order": "ferrimagnetic", "kind_of_order_is_decided_in_this_method": true, "net_moment_μB_per_formula_unit": 0.0, "site_moments_μB": {"Pu3": 4.39, "Pu4": -4.39, "Pu2": 4.4, "Pu1": -4.39}, "with_spin_orbit": {"sizes_of_spin_moments_μB": {"Pu": 4.24}}, "without_it_on_the_same_k_points": {"sizes_of_spin_moments_μB": {"Pu": 4.39}}, "list_of_orders_from_another_structure_or_filling": [{"order": "spins opposed in half of the Pu–Pu pairs at 4.12 Å, half at 4.52 Å, all at 5.83 Å and 1/3 at 6.12 Å", "energy_meV_per_magnetic_atom": -78}, {"order": "spins opposed in half of the Pu–Pu pairs at 4.12 Å, none at 4.52 Å, all at 5.83 Å and half at 6.12 Å", "energy_meV_per_magnetic_atom": -76}, {"order": "spins opposed in half of the Pu–Pu pairs at 4.12 Å, half at 4.52 Å, 2/3 at 5.83 Å and 2/3 at 6.12 Å", "energy_meV_per_magnetic_atom": -76}, {"order": "spins opposed in none of the Pu–Pu pairs at 4.12 Å, half at 4.52 Å, none at 5.83 Å and half at 6.12 Å", "energy_meV_per_magnetic_atom": -75}, {"order": "the ground state's order (spins opposed in half of the Pu–Pu pairs at 4.12 Å, half at 4.52 Å, all at 5.83 Å and all at 6.12 Å)", "energy_meV_per_magnetic_atom": -75}, {"order": "parallel spins", "energy_meV_per_magnetic_atom": 0}]}, "structure": {"cell": {"a": 14.93, "b": 8.631, "c": 8.629, "beta": 125.13}, "sites": [["Cs", "2a", 0, 0, 0], ["Cs", "2a", 0.4989, 0, 0.5037], ["Pu", "2a", 0.0104, 0, 0.526], ["Pu", "2a", 0.4878, 0, 0.9775], ["Pu", "4b", 0.2421, 0.24, 0.5039], ["Pu", "4b", 0.2568, 0.2406, 0.9988], ["F", "2a", 0.1405, 0, 0.4192], ["F", "2a", 0.1433, 0, 0.8673], ["F", "2a", 0.3578, 0, 0.6394], ["F", "2a", 0.3603, 0, 0.0811], ["F", "2a", 0.745, 0, 0.9168], ["F", "2a", 0.754, 0, 0.5834], ["F", "4b", 0.0805, 0.3368, 0.2469], ["F", "4b", 0.084, 0.3302, 0.9185], ["F", "4b", 0.1394, 0.2196, 0.6427], ["F", "4b", 0.2491, 0.1704, 0.2504], ["F", "4b", 0.358, 0.2217, 0.8574], ["F", "4b", 0.414, 0.3289, 0.5794], ["F", "4b", 0.4185, 0.3381, 0.2551]], "relaxed_in": "r²SCAN", "starting_structure": "a calculated one from the Alexandria database"}, "ground_state": {"method": "r²SCAN", "program": "dft", "energy_above_hull_meV_per_atom": 34}, "notes_on_the_results": {"notes": ["By their coarse meshes of k-points, the list's energies can be several meV off.", "The crystal's relaxation began in space group Fm-3m with 28 atoms in the primitive cell, and didn't keep that symmetry.", "Its opposed Pu moments are equal, as in an antiferromagnet, and it counts as ferrimagnetic only because no symmetry relates their sites. Spins are opposed in all of the Pu2–Pu4 pairs at 4.12 Å and in all of the Pu1–Pu3 pairs at 4.13 Å. The pairs that F bridges at over 140° are Pu–F–Pu at 4.50 Å (148 to 150°), half opposed.", "This is the lowest state found from 12 collinear starts. The list's distances and energies, per Pu, are from rougher runs with fewer k-points, on the structure to which parallel spins first relaxed. With the two compared states relaxed and with the full k-points, this state lies 4.4 meV per Pu below parallel spins. The order that is lowest in the list ends 5.4 meV per Pu above this one. The list leaves out further states, from −53 up.", "Parallel spins gain 102 meV per Pu by a distortion that changes the crystal's symmetry, to which an opposed order led, and the comparison allows for that. Much of that gain may come from another filling of the f orbitals, and not from the atoms' moves.", "The list is from before parallel spins gained 102 meV per Pu, so its differences hold much of that gain, and aren't couplings of the spins."]}}